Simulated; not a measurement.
{"formula": "RhPt3In2", "space_group": "Pmc2_1", "property": "orbital make-up of the electronic states", "method": {"name": "r²SCAN, with Löwdin's projections of the states", "program": "our DFT code", "known_error": "In our tests on 61 crystals, our DFT code and VASP agreed within 0.05 eV on a centre and 1 point on a share nine times in ten, but another choice of orbitals often changes a share by 10 to 60% of itself, and typically moves a centre by 0.1 eV, or by 0.3 for an early metal's d and 0.7 for a metal's p."}, "notes": ["Our DFT code projects the states on free atoms' orbitals, made orthogonal by Löwdin's method, and our own script averages over energy, so counts and shares are approximate.", "A shell's centre is the mean energy of the middle 80% of its filled states, over all its element's atoms, and its marks are the means around their 10% and 90% points. Its count includes its share of the bonds, so a formally empty shell has one too.", "Energies are from the Fermi level, and states are counted down to −12 eV, or −17 for In 5s and In 5p. A shell may have gaps between its marks, so its centre is a mean and needn't be a level. Weight in a distant band can pull a mark far out, and the centre too.", "Densities of states are of both spins, and are converged to about 5%, except beside narrow peaks and in dips. Those at the Fermi level are averaged over about 0.1 eV, so beside a steep edge they take in its tail.", "The rest of the states lies in shells that aren't named, such as most elements' outer s, or in no orbital, as between the atoms. Most metals' empty p shells aren't projected on, so their neighbours' counts and shares take in part of that weight.", "These states are calculated without spin–orbit coupling, which would split In 5p and Pt 5d."], "values": {"filled_shells": {"Rh 4d": {"electrons_per_atom": 8.4, "centre_eV": -2.05, "lower_mark_eV": -4.4, "upper_mark_eV": -0.6}, "Pt 5d": {"electrons_per_atom": 9.0, "centre_eV": -3.24, "lower_mark_eV": -5.3, "upper_mark_eV": -1.2}, "In 5s": {"electrons_per_atom": 1.1, "centre_eV": -6.8, "lower_mark_eV": -9.2, "upper_mark_eV": -2.0}, "In 5p": {"electrons_per_atom": 2.1, "centre_eV": -4.41, "lower_mark_eV": -7.8, "upper_mark_eV": -1.3}}, "states_at_the_fermi_level_per_eV_per_atom": 0.58, "mean_states_per_eV_per_atom_in_ranges_from_the_fermi_level": {"−1.5 to 0 eV": 0.95, "−0.3 to 0 eV": 0.56, "0 to 0.3 eV": 0.53, "0 to 1.5 eV": 0.36}, "shares_at_the_fermi_level_percent": {"Pt 5d": 44, "Rh 4d": 33, "In 5p": 11, "In 5s": 4, "the rest": 7}, "states_at_the_fermi_level_per_eV_per_atom_of_its_element": {"Rh 4d": 1.14, "Pt 5d": 0.51, "In 5s": 0.078, "In 5p": 0.19}}, "structure": {"cell": {"a": 4.091, "b": 8.392, "c": 5.747}, "sites": [["Rh", "2a", 0, 0.0163, 0], ["Pt", "2a", 0, 0.3256, 0.452], ["Pt", "2b", 0.5, 0.1704, 0.7253], ["Pt", "2b", 0.5, 0.488, 0.1838], ["In", "2a", 0, 0.3426, 0.9346], ["In", "2b", 0.5, 0.1507, 0.247]], "relaxed_in": "r²SCAN", "starting_structure": "a calculated one from the Alexandria database"}, "ground_state": {"method": "r²SCAN", "program": "our DFT code", "energy_above_hull_meV_per_atom": 66, "magnetic_order": "none"}, "notes_on_the_results": {"notes": ["Within 1.5 eV of the Fermi level the density of states, per eV and atom and averaged over about 0.1 eV, is highest (1.58) at −1.10 eV. Within 1.5 eV of the Fermi level it is lowest (0.22) at +0.90 eV."]}, "run_times": {"this_property": ["Our DFT code, r²SCAN single point with density of states (12 atoms, 270 k-points, 1,536-point k-mesh for the density of states): 2.5 min on 16 vCPUs (Intel Xeon)."]}}